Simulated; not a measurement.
{"formula": "Rb2CaCeSe4", "space_group": "P2/m", "property": "electric field gradients and quadrupole couplings", "method": {"name": "r²SCAN+rVV10", "program": "dft", "known_error": "In our tests on 74 crystals, 83 quadrupole couplings of various elements lay typically 10% from the measured ones, and within 25% four times in five, though small ones can be far off."}, "notes": ["The gradients are for atoms at rest. Vzz is the tensor's principal value of largest size. A coupling is the size of eQVzz/h, for the isotope's tabulated quadrupole moment Q (Stone, IAEA, INDC(NDS)-0833, 2021). A site's number counts its element's sites in the structure's order.", "Spin–orbit coupling is left out, which can move the gradients at and beside Ce. In our tests it moved some heavy elements' by next to nothing, and Bi's in Bi₂Se₃ by over half.", "The remaining notes are on the crystal's structure and ground state.", "r²SCAN leaves the 4f electron of trivalent Ce at the Fermi level, which can make an insulator a metal. A partly filled 4f shell has several states in r²SCAN, and a calculation can end in one that is up to 0.1 eV per atom above the lowest."], "caution": "Some of these results are doubtful; see the notes after them.", "structure": {"cell": {"a": 7.372, "b": 4.328, "c": 8.236, "beta": 107.53}, "sites": [["Rb", "1a", 0, 0, 0], ["Rb", "1e", 0.5, 0.5, 0], ["Ca", "1f", 0, 0.5, 0.5], ["Ce", "1g", 0.5, 0, 0.5], ["Se", "2m", 0.246, 0, 0.6976], ["Se", "2n", 0.2764, 0.5, 0.3022]], "relaxed_in": "r²SCAN+rVV10", "starting_structure": "a calculated one from the Alexandria database"}, "values": {"sites": {"Rb1": {"Vzz_1e21_V_per_m2": -4.52, "asymmetry": 0.14, "Vzz_axis": "at 47° to its shortest bond (to Se)", "isotope": "87Rb", "quadrupole_coupling_size_MHz": 14.6, "highest_NQR_line_MHz": 7.33}, "Rb2": {"Vzz_1e21_V_per_m2": -5.4, "asymmetry": 0.28, "Vzz_axis": "at 44° to its shortest bond (to Se)", "isotope": "87Rb", "quadrupole_coupling_size_MHz": 17.4, "highest_NQR_line_MHz": 8.83}, "Ca": {"Vzz_1e21_V_per_m2": 0.85, "asymmetry": 0.05, "isotope": "43Ca", "quadrupole_coupling_size_MHz": 0.839, "highest_NQR_line_MHz": 0.18}, "Ce": {"Vzz_1e21_V_per_m2": 7.78, "asymmetry": 0.85}, "Se1": {"Vzz_1e21_V_per_m2": 2.03, "asymmetry": 0.68}, "Se2": {"Vzz_1e21_V_per_m2": -3.34, "asymmetry": 0.03}}}, "ground_state": {"method": "r²SCAN+rVV10", "program": "dft", "energy_above_hull_meV_per_atom": 11, "magnetic_order": "none"}, "notes_on_the_results": {"notes": ["Where the asymmetry is near 1, Vzz's sign and axis say little.", "The remaining notes are on the crystal's structure and ground state.", "At its size, the gap in r²SCAN+rVV10 is typically 20 to 40% too narrow, by our tests, and can be under half the real one.", "Its Ce comes out tetravalent, with no moment, which is doubtful in a compound without N, O, F or Cl: in our tests Ce was trivalent in all 30 such compounds that had a gap and a measured structure, though most of their formulas ask for that. So the real crystal, if it exists, may have moments on Ce, and then a narrower gap or none, whatever the method's usual error."]}, "run_times": {"this_property": ["r²SCAN+rVV10 single point with electric field gradients (8 atoms, 168 k-points): 49 s on 4 vCPUs (Intel Xeon)."]}}